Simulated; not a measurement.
{"material": "amorphous Si₇₄Al₂₆ oxide", "nominal_atomic_percent": {"Al": 9.06, "O": 65.16, "Si": 25.78}, "how_its_cells_were_made": "The learned potential PET-MAD-S 1.6 cooled 6 melts of about 100 atoms (starting temperature 4300 to 4500 K) at 94 to 99 K/ps, with its pressure corrected to DFT's, to 45% of their starting temperature, and then to 300 K in a few ps. VASP, in r²SCAN+rVV10 without spin, then relaxed each glass's atoms and volume at 0 K. Springs kept the hot anions from pairing. So fast a quench leaves more disorder than a real glass has, and the composition may really crystallise or unmix.", "cell": "Number 6 of 6. One cell's values scatter about the glass's.", "atoms_in_the_cell": {"Al": 8, "O": 64, "Si": 26}, "structure": {"method": "A learned potential's quench, last relaxed in r²SCAN+rVV10 by our DFT code.", "cubic_cell_side_angstrom": 11.352, "positions_angstrom": {"Al": [[9.43, 10.97, 11.04], [7.4, 7.51, 7.22], [3.16, 6.02, 6.83], [1.96, 3.72, 6.44], [9.86, 6.97, 0.77], [3.03, 7.28, 9.71], [10.39, 3.02, 2.24], [2.67, 0.92, 7.44]], "O": [[6.92, 6.01, 7.93], [2.61, 8.91, 10.13], [3.7, 11.31, 10.6], [9.56, 7.4, 10.49], [1.31, 2.13, 7.0], [10.47, 8.82, 6.03], [5.59, 0.91, 0.76], [6.9, 7.85, 10.25], [8.59, 3.58, 9.93], [8.84, 8.14, 8.14], [10.0, 1.68, 3.17], [4.13, 10.02, 8.3], [11.06, 11.15, 10.31], [6.35, 6.21, 0.88], [7.04, 1.43, 2.84], [2.36, 8.31, 1.68], [1.91, 11.12, 8.72], [9.41, 10.24, 1.29], [10.9, 10.92, 4.53], [8.34, 0.27, 4.73], [11.26, 7.47, 1.54], [7.33, 3.02, 0.78], [5.49, 6.74, 5.02], [3.8, 2.08, 8.08], [5.09, 3.09, 2.14], [3.3, 0.31, 5.97], [11.07, 6.83, 7.58], [8.76, 4.2, 7.45], [6.16, 8.62, 7.57], [4.22, 8.94, 5.86], [1.54, 6.42, 9.63], [8.97, 5.55, 1.28], [3.73, 4.26, 6.72], [3.59, 1.67, 3.78], [3.85, 10.49, 1.78], [8.28, 7.88, 1.64], [10.28, 1.82, 5.74], [1.64, 6.22, 3.1], [4.47, 6.64, 10.39], [0.0, 4.25, 2.8], [4.29, 8.34, 3.34], [6.12, 3.53, 7.82], [5.0, 8.44, 0.78], [3.67, 7.37, 7.93], [10.84, 4.79, 9.12], [11.09, 0.11, 7.55], [7.32, 5.92, 3.32], [5.61, 0.0, 4.52], [9.45, 8.94, 3.64], [1.55, 4.14, 4.88], [10.41, 2.44, 8.34], [6.99, 4.7, 5.61], [0.7, 8.6, 3.81], [8.55, 1.07, 10.89], [11.31, 9.17, 8.55], [8.57, 9.87, 10.01], [7.95, 7.18, 5.62], [5.12, 2.21, 5.8], [2.61, 3.86, 2.53], [1.61, 5.17, 7.43], [10.02, 2.93, 0.62], [3.0, 6.76, 5.31], [3.11, 1.61, 1.23], [7.24, 10.09, 2.87]], "Si": [[4.2, 7.7, 4.8], [6.98, 6.15, 4.86], [3.58, 2.6, 2.44], [4.06, 0.38, 0.76], [4.6, 8.75, 7.4], [8.42, 8.33, 9.86], [5.69, 7.28, 11.2], [4.76, 2.99, 7.16], [1.13, 7.65, 2.54], [8.63, 2.61, 11.24], [9.62, 3.79, 8.74], [9.86, 0.82, 4.5], [7.04, 0.1, 3.75], [10.75, 9.3, 4.5], [0.55, 5.83, 8.54], [6.28, 2.12, 1.6], [7.65, 6.29, 1.81], [1.44, 4.64, 3.36], [11.04, 1.65, 7.12], [3.87, 8.87, 1.87], [4.4, 0.98, 5.0], [3.14, 10.27, 9.55], [10.42, 8.28, 7.53], [7.2, 4.61, 7.23], [8.6, 9.37, 2.34], [0.22, 10.71, 8.9]]}}, "density": {"method": "The volume that VASP's r²SCAN+rVV10 gave after the learned potential's quench.", "known_error": "It was 4% from the measured density (root mean square) in 45 oxide glasses and dense films.", "g_per_cm3": 2.24}, "thermal_conductivity": {"method": "Calculated by the harmonic theory of Allen and Feldman, in r²SCAN+rVV10 without spin, by our plane-wave PAW DFT code. That relaxed the cell's atoms again at its volume, to 0.003 eV/Å, and found its force constants by perturbation theory, at 500 eV and Γ. They were interpolated to 4×4×4 wavevectors, with the long-ranged forces of the Born charges. A mode's diffusivity sums its couplings to the others by the heat flux, and we gave that sum's delta function a Gaussian's standard deviation of 1.5 meV, which is four spacings of the lower half of the modes. The modes have Bose–Einstein statistics, and the structure is frozen at every temperature. Anharmonicity, the long free paths of sound waves, any electrons' heat and a film's interfaces are left out.", "known_error": "It usually reads low, and it failed its check on films. For about 55 bulk oxide glasses at room temperature, it gave a median 0.8 of the measured value, and 0.65 to 1.1 for eight in ten. About a quarter of those were measured as diffusivities, which we multiplied by our own heat capacities. For 19 oxide and nitride films the median was 0.8 too, but that range was 0.5 to 1.6, and it predicted the changes between one laboratory's films no better than assuming none. In–Zn and In–Ga–Zn oxides read 0.45 to 0.75, and no oxide of Hf or Zr could be checked. Other temperatures are nearly unchecked, and the cold values can be much lower still, as Si₃N₄'s was at 100 K.", "at_300_k_w_per_m_k": 0.896, "along_x_y_and_z_at_300_k_w_per_m_k": [0.933, 0.798, 0.957], "by_temperature_w_per_m_k": {"100 K": 0.453, "150 K": 0.622, "200 K": 0.741, "250 K": 0.829, "300 K": 0.896, "400 K": 0.99, "500 K": 1.05, "600 K": 1.09}}, "dielectric_response": {"method": "Perturbation theory in r²SCAN+rVV10 by our DFT code, on a shifted 2×2×2 mesh, with the ions' part from the harmonic modes at Γ. One soft mode can dominate that part in a cell.", "known_error": "These weren't themselves checked against measurements. In 356 oxide cells both constants were a median 2% above those of a method in VASP, whose static constant erred by about 25% against measured oxides. That one was 1.6 to 1.8 times too high for five of nine films with much La or Zr, and only 0.4 to 0.6 of the four highest measured constants, those of Nb₂O₅, SrTa₂O₆, LaLuO₃ and a bismuth borate.", "electronic_dielectric_constant": 2.18, "static_dielectric_constant": 4.14, "mean_born_charges_e": {"Al": 2.59, "O": -1.62, "Si": 3.18}}, "run_times": ["r²SCAN+rVV10 relaxation, perturbation theory with a field and Allen–Feldman sums in our DFT code (98 atoms): 398 s on 16 vCPUs (AMD EPYC)."]}